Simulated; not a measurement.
{"title": "The binding of Si–O pairs in Mo", "host": {"structure": "body-centred cubic", "space_group": "Im-3m (229)", "sites_in_the_supercell": 108, "its_shortest_side_Å": 13.4}, "method": "Plane-wave PAW DFT in VASP 6.6.1, at 0 K and with no zero-point energy, in one periodic supercell of the ideal crystal. The learned potential PET-MAD proposed starts, and r²SCAN relaxed them. PBEsol and RPBE are single points on those structures, scaled to each one's own volume, and might themselves prefer others. All three share r²SCAN's corrections for a denser k-mesh and for elastic images. Relaxations were at a fixed lattice, at 420 eV on a 2×2×2 Γ-centred mesh. The pairs' began shaken, and any symmetry that they nearly ended with was then made exact. The guests' values are from final single points at 500 eV, on a 3×3×3 Γ-centred mesh, with Gaussian smearing of 0.2 eV extrapolated to none. The denser mesh is 5×5×5 Γ-centred, with r²SCAN's density held, so VASP warns of its stress and forces, which aren't used. The potential relaxed 37 placings of the pair, and r²SCAN 4 of those: the nearest few, and the potential's lowest. So a lower form, or a bound one further apart, can have been missed. Of the forms that the potential's lowest led to, 1 lay over 0.12 eV above r²SCAN's lowest at the relaxations' settings, and went no further. Sites are compared without the correction for images, with a replaced atom going to the bulk. No run with a guest had spin.", "definitions": "A binding energy is the total energy of the two lone guests' cells, less that of the pair's cell and the perfect one, so it's positive where they attract. It's corrected for each cell's elastic energy with its periodic images, by point dipoles in an anisotropic continuum, from r²SCAN's stresses and stiffness in all three methods. Each guest is on the site that r²SCAN found lowest for it alone, of those listed as tried, and may shift in a pair. Only the lowest place of each sort is given, and another, such as a second kind of void, can lie within 0.03 eV. The host lacks only the atoms that the guests replace. No further vacancy, antisite or third guest takes part, and nothing precipitates, though any of those may lie far lower. Spins are collinear, with no spin–orbit coupling. A relaxation volume is that by which the free crystal would swell, and a moment is that in the atom's own sphere. A guest's neighbours are the host's atoms up to 0.35 Å beyond its nearest. A lone guest's offset of under 0.1 Å from its site may only be left from a shaken start.", "lab_check": "Pairs of a substitutional and an interstitial guest missed our mark against measurements. For O with Ti, V and Ta in Nb, r²SCAN binds too weakly by 0.19, 0.14 and 0.24 eV (27, 25 and 80%), so its mean error is 37% of their mean binding, where the mark was 30%. The signs and the order are right. Those measurements (Lauf and Altstetter, Acta Metall. 27, 1979) rest on a model of trapping in alloys of a few per cent. No other host, and no interstitial but O, was checked.", "known_errors": "The cell's size is probably the largest error. Going from 108 to 256 atoms moved r²SCAN's binding energy of the closest pair by 0.004 eV (2%) for Al–Al in Cu and 0.005 (10%) for Cu–Cu in Al, but by 0.08 (48%) for Ti–O in Al, whose greatest fell by 0.06 (60%). So one of under about 0.1 eV may be the cell's, even where the methods agree. Relaxing at the coarser settings can leave 0.02 eV, which is 20% of a weak binding of 0.1 eV. In five cases, denser meshes moved r²SCAN's by up to 0.024 eV (at most 14% of a case's largest), and the other two methods', with the shared correction, by up to 0.04 (at most 42%). In two, a higher cutoff with harder datasets moved them by up to 0.008 eV (5%). Those tests moved a lone guest's relaxation volume by up to 1.3 Å³ (20%). A harder search with the same potential, from another seed, found no lower pair in 6 of 6 cases. All these tests were in Al or Cu, but for one of the self-consistent mesh in Mo. Halving the smearing moves a binding energy by 0.005 eV on average (5% of a weak one), and by up to 0.025. No second code has repeated these values.", "host's_volume_per_atom_Å³": {"r²SCAN": 15.7, "PBEsol": 15.36, "RPBE": 16.04}, "lone_guests_in_r²SCAN": {"Si": {"site": "in place of Mo", "neighbours_Å": "8 Mo at 2.74", "off_its_site_Å": 0.0, "Bader_charge": -0.55, "relaxation_volume_Å³": -3.1, "principal_elastic_dipoles_eV": [-5.3, -5.3, -5.3]}, "O": {"site": "between the sites", "other_sites_tried_eV_above_it": {"off-centre in a vacancy of Mo": 0.35}, "neighbours_Å": "2 Mo at 1.94, 2 Mo at 2.22, 2 Mo at 2.28", "Bader_charge": -1.28, "relaxation_volume_Å³": 8.8, "principal_elastic_dipoles_eV": [8.1, 8.1, 28.9]}}, "pairs": [{"distance_Å": 1.73, "binding_energy_eV": {"r²SCAN": 0.871, "PBEsol": 0.822, "RPBE": 0.791}, "of_which_the_corrections_eV": {"for_images": -0.034, "to_the_densest_mesh": -0.074}, "r²SCAN": {"shared_neighbours": 0, "change_in_relaxation_volume_Å³": -2.1, "host's_largest_move_Å": 0.18, "Si": {"neighbours_Å": "4 Mo at 2.53, 1 Mo at 2.74", "off_its_site_Å": 0.45, "Bader_charge": 0.26}, "O": {"neighbours_Å": "1 Mo at 2.06, 4 Mo at 2.29", "Bader_charge": -1.5}}}, {"distance_Å": 2.76, "binding_energy_eV": {"r²SCAN": 0.179, "PBEsol": 0.206, "RPBE": 0.22}, "of_which_the_corrections_eV": {"for_images": -0.012, "to_the_densest_mesh": -0.034}, "r²SCAN": {"shared_neighbours": 0, "change_in_relaxation_volume_Å³": 1.2, "host's_largest_move_Å": 0.34, "Si": {"neighbours_Å": "2 Mo at 2.59, 4 Mo at 2.72", "off_its_site_Å": 0.25, "Bader_charge": -0.48}, "O": {"neighbours_Å": "2 Mo at 1.94, 1 Mo at 2.04, 2 Mo at 2.23", "Bader_charge": -1.25}}}, {"distance_Å": 3.3, "binding_energy_eV": {"r²SCAN": 0.12, "PBEsol": 0.143, "RPBE": 0.143}, "of_which_the_corrections_eV": {"for_images": -0.018, "to_the_densest_mesh": -0.042}, "r²SCAN": {"shared_neighbours": 2, "change_in_relaxation_volume_Å³": 0.5, "host's_largest_move_Å": 0.34, "Si": {"neighbours_Å": "2 Mo at 2.68, 2 Mo at 2.73, 2 Mo at 2.76, 2 Mo at 2.78", "off_its_site_Å": 0.08, "Bader_charge": -0.55}, "O": {"neighbours_Å": "2 Mo at 1.94, 2 Mo at 2.06", "Bader_charge": -1.25}}}], "greatest_binding_energy_of_these_eV": {"r²SCAN": 0.871, "PBEsol": 0.822, "RPBE": 0.791}, "the_methods'_agreement": {"the_closest_form": "attracts in r²SCAN, PBEsol and RPBE", "each_method's_lowest_form": "attracts in r²SCAN, PBEsol and RPBE", "methods_that_prefer_another_form_than_r²SCAN's_by_over_0.02_eV": "none"}, "pairing_constant": {"about": "The number of pairs over the product of the lone guests' numbers, all three counted per host atom, in a dilute solution at equilibrium. It's summed over the listed forms that bind, each by its number of orientations, and has no vibrational or magnetic entropy, so it's good only to an order of magnitude at best. It's less sure where a lone guest rattles on its site, as F does in Cu, whose 24 orientations could as well count as one. The guests may not move fast enough to reach it.", "log10_at_100_°C": {"r²SCAN": 12.1, "PBEsol": 11.4, "RPBE": 11.0}, "log10_at_400_°C": {"r²SCAN": 6.8, "PBEsol": 6.5, "RPBE": 6.2}}, "atoms_near_r²SCAN's_lowest_pair_Å": "Si 0.00 0.00 0.00; O 0.00 -1.73 0.00; Mo 0.00 -3.78 0.00; Mo -1.60 -2.00 1.60; Mo 1.60 -2.00 -1.60; Mo 1.60 -2.00 1.60; Mo -1.60 -2.00 -1.60; Mo 1.59 1.15 1.59; Mo -1.59 1.15 1.59; Mo -1.59 1.15 -1.59; Mo 1.59 1.15 -1.59; Mo 0.00 2.74 0.00; Mo 3.16 -0.43 0.00; Mo -3.16 -0.43 0.00; Mo 0.00 -0.43 3.16; Mo 0.00 -0.43 -3.16", "doubts": ["Some of these results are doubtful; see the notes after them."], "notes_on_the_results": {"doubts": ["r²SCAN's binding energy is still +0.12 eV in the farthest form, so further shells, and the guests' periodic images, may matter too."]}, "run_times": ["a reference's energy against its size, by r²SCAN in VASP (1 atoms): 62 s on 32 vCPUs (AMD EPYC).", "a reference's energy against its size, by PBEsol in VASP (1 atoms): 46 s on 32 vCPUs (AMD EPYC).", "a reference's energy against its size, by RPBE in VASP (1 atoms): 48 s on 32 vCPUs (AMD EPYC).", "a relaxation by r²SCAN at the quick settings, in VASP, 10 runs (108 to 109 atoms): 2,053 to 16,116 s each on 32 vCPUs (AMD EPYC, Intel Xeon).", "the strained host, for its stiffness, by r²SCAN in VASP, 6 runs (1 atoms): 311 to 1,766 s each on 32 vCPUs (AMD EPYC).", "tests of the perfect cell for a distortion and a moment, by r²SCAN in VASP (108 atoms): 12,443 s on 32 vCPUs (AMD EPYC).", "a single point by r²SCAN at the final settings, and on a denser mesh with its density held, in VASP, 8 runs (108 to 109 atoms): 2,986 to 10,790 s each on 32 vCPUs (AMD EPYC, Intel Xeon).", "a search with the learned potential PET-MAD, 6 runs: 28 to 123 s each on 8 vCPUs (AMD EPYC, Intel Xeon).", "a single point by PBEsol at the final settings, in VASP, 6 runs (108 to 109 atoms): 833 to 2,088 s each on 32 vCPUs (AMD EPYC, Intel Xeon).", "a single point by RPBE at the final settings, in VASP, 6 runs (108 to 109 atoms): 1,072 to 3,175 s each on 32 vCPUs (AMD EPYC)."]}